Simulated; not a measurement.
{"formula": "Eu4OBr6", "space_group": "P6_3mc", "property": "barrier to an ion's migration", "of": {"ion": "Eu", "charge": 2, "mechanism": "vacancy", "path": "the easiest that leads in all three directions"}, "method": {"name": "r²SCAN+rVV10 in a supercell, on paths from nudged elastic bands in the learned potential PET-OMat", "program": "The DFT code, with UPET 0.3.1 and ASE 3.30 for the paths", "known_error": ""}, "notes": ["The barrier is the least energy, above the lowest form of one isolated vacancy, at which the hops that were found join into one network in three directions. The energy to make the vacancy, its binding to other defects, and zero-point motion are left out.", "The potential's own figures and the size corrections come from structures that the learned potential PET-OMat relaxed and DFT didn't. The potential was trained on PBE, and has no notion of charge.", "Each energy has its own size correction, for the strain between the defect and its periodic copies, which the potential finds in a cell of 264 atoms. By a sum over point charges, the charge's interaction with its copies makes the barrier too high by about 0.7 eV divided by the static permittivity, which wasn't calculated.", "An element's sites are numbered in the order in which the structure lists them.", "The search follows a limited number of forms and hops, and can miss a lower path.", "Fixed settings of the search for hops, unless a run says otherwise: BFGS relaxes the defect's forms to 0.015 eV/Å or for 150 steps, whichever comes first. Each hop is first relaxed halfway along, in up to 5 of the roomiest ways past the atoms in between. Only hops that may bear on a barrier, and a few more, get a band, by one of those ways. Another way gets one only if its middle lies below that band's top, so a lower way can be missed. A band starts with 5 to 9 images between its ends, and has springs of 1 eV/Å² and the improved tangent. FIRE moves it to 0.3 eV/Å or for 25 steps, and then, with its top image climbing and looser limits for the others, to 0.04 eV/Å or for 80 steps. A band that passes a resting place is split there. A top image that hasn't settled is then moved on its own, by BFGS. A hop is given up if its ends relax to other places, if over 0.12 eV/Å is left on its top image, or if an atom jumps over 2.2 Å between images. In a larger cell BFGS relaxes each form and saddle to 0.01 eV/Å or for 110 steps, with a saddle kept from moving along its unstable mode, or along its band if none is found. It counts as lost there if its fastest atom's distance to one of its 4 nearest neighbours changes by over 0.3 Å. Any band still running 120 minutes into the search is stopped, and so is any relaxation at 180 minutes.", "Fixed settings of the denser bands in PET-OMat: up to 12 hops that still have no saddle, and may decide the easiest path or the barrier that was asked for, get such bands from two starts, and keep the lower. Those have 7 to 35 images between their ends, whatever number the run has set, and springs of 5 eV/Å². FIRE moves them whole for up to 250 steps, and only then do their top images climb, by BFGS. They are given up 220 minutes into the search, and in this potential the search's other two limits on time are 180 minutes longer than usual.", "Fixed settings of DFT's correction of a hop: it takes up to 10 quasi-Newton steps, which start from the potential's force constants and move no atom over 0.2 Å. They end once the next is predicted to change the energy by under 0.02 eV, or 0.06 after the last that is allowed, and that change is added. A saddle whose first forces reach 0.15 eV/Å (rms) is also tested by a step off it, if any step is left.", "The remaining notes are on the crystal's structure and ground state.", "r²SCAN can make the volume of a compound of divalent Eu 5% too small.", "r²SCAN puts europium's filled 4f states too high, so the real gap may be much wider than r²SCAN's.", "r²SCAN+rVV10 can choose the wrong magnetic order, or give one to a crystal that really has none."], "caution": "Some of these results are doubtful; see the notes after them.", "values": {"barrier_in_all_three_directions_eV": 1.86, "hops_calculated_in_DFT": [{"between": "Eu2 and Eu2", "length_Å": 5.02, "saddle_above_the_lowest_form_eV": 1.86}], "neighbours_of_the_moving_ion": {"at_the_limiting_saddle": "4 Br at 2.80 to 2.95 Å, 1 more Br at 3.37 Å and 2 Eu at 3.83 to 4.36 Å", "nearest_other_atom_there": "Br at 3.89 Å", "nearest_Br_there_had_they_not_moved": "2.16 to 3.02 Å", "nearest_Br_when_it_is_on_its_lattice_site": "7 at 3.06 to 3.34 Å"}, "size_correction_in_the_barrier_eV": -0.19, "by_the_learned_potential_alone": {"barrier_in_all_three_directions_eV": 1.63, "energies_along_the_limiting_hop_without_size_correction_eV": [0.2, 0.45, 1.38, 1.71, 1.82, 1.56, 1.41, 1.59, 1.23, 0.47, 0.2], "limiting_hop_bows_by_Å": 2.3}}, "structure": {"cell": {"a": 9.734, "c": 7.421}, "sites": [["Eu", "2b", "1/3", "2/3", 0], ["Eu", "6c", 0.2002, 0.7998, 0.4151], ["O", "2b", "1/3", "2/3", 0.3149], ["Br", "6c", 0.1376, 0.8624, 0.028], ["Br", "6c", 0.4668, 0.5332, 0.7102]], "relaxed_in": "r²SCAN+rVV10", "starting_structure": "a measured one from the Crystallography Open Database"}, "ground_state": {"method": "r²SCAN+rVV10", "program": "dft", "energy_above_hull_meV_per_atom": 0, "magnetic_order": "ferromagnetic"}, "notes_on_the_results": {"notes": ["The supercell has 66 atoms and repeats every 12.2 Å, with the crystal's lattice held. The vacancy is made by removing Eu²⁺, against a uniform background charge, so no polaron goes with it.", "As the potential relaxes it, without DFT, the vacancy is lowest at Eu1. It is 0.21 eV higher at Eu2.", "For the vacancy, DFT's energy is that of a structure which the potential relaxed and DFT didn't, since DFT's forces on it were already small. The path also needs 1 other kind of hop, with a lower saddle, which this calculation left to the potential. As the potential relaxes it, the path of the 1.86 eV hop bows 2.3 Å, so there may be other ways between its ends, which weren't followed.", "In the potential, and before any correction for the cell's size, the limiting hop has a resting place on the way, 0.41 eV below the saddle.", "The supercell's net moment is 161.0 μB with the vacancy at rest, and 161.0 at the saddle, where the moving Eu has 6.9. Each was started from one pattern of spins, and other states of the spins or orbitals, which weren't searched, could shift the barrier.", "On the potential's vacancy and saddle, r²SCAN+rVV10 found forces of 0.04 eV/Å (rms). Relaxing the saddle in r²SCAN+rVV10 moved atoms by up to 0.09 Å. That took 1 step for the saddle.", "Of 8 candidate hops, the potential has a finished band for 6. With no correction for the cell's size, it has the limiting hop's top at 1.82 eV. The lowest hops that this calculation left to the potential are one from Eu1 to Eu2, of 3.81 Å, with its top at 0.88 eV; one from Eu2 to Eu2, of 3.89 Å along a, at 1.27 eV; one from Eu2 to Eu2, of 5.85 Å along a, at 1.58 eV. Those with no finished band include one from Eu2 to Eu2, of 6.35 Å, whose roughly relaxed middle lies at 3.79 eV.", "The easiest path, which crosses the crystal in the ab plane, takes 1.78 eV, by a calculation that rests partly on structures which only the potential relaxed.", "For such a defect a potential can be much farther from DFT than for a simple ion in a salt. To the potential this lattice is squeezed, with a mean pressure of 1.7 GPa, which can shift its own values. PET-OMat takes no spins as input, and learned mostly from parallel ones.", "In the supercell the potential has 1.58 eV for the saddle that limits its own easiest path, and on the same structures, with no atom moved, a second potential, MACE-MPA-0, has 1.69 eV."]}, "run_times": {"this_property": ["The learned potential PET-OMat, relaxations and nudged elastic bands for a vacancy's hops, then single points of the smaller cell in MACE-MPA-0 (65 atoms, at least 6 paths, minima and saddles relaxed again with 263 atoms): 5.0 min on 16 vCPUs (AMD EPYC).", "The learned potential PET-OMat, finite-difference Hessian to precondition DFT's steps, 2 runs (65 atoms): 27 to 30 s each on 4 vCPUs (Intel Xeon).", "r²SCAN+rVV10 single point, 3 runs (65 atoms, 1 k-point, spin-polarised, charged cell): 44 to 54 s each on 16 vCPUs (Intel Xeon), summing to 2.5 min.", "Together these used 2.1 vCPU-hours."]}}